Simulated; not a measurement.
{"formula": "SrMn(SO4)2", "space_group": "R-3", "property": "orbital make-up of the electronic states", "method": {"name": "r²SCAN+U (U = 1.7 eV on Mn), with Löwdin's projections of the states", "program": "our DFT code", "known_error": "In our tests on eleven compounds of Cr to Ni, VASP's U, which acts on other orbitals than our DFT code's, gave the d states 1 to 9 points more of the valence edge, in one made the lowest empty state another band's, and moved the d states' centre up by up to 0.4 eV and the anion's p down by up to 0.6 in the five where those were compared, while another choice of orbitals often changes a share by 10 to 60% of itself."}, "notes": ["Our DFT code projects the states on free atoms' orbitals, made orthogonal by Löwdin's method, and our own script averages over energy, so counts and shares are approximate.", "A shell's centre is the mean energy of the middle 80% of its filled states, over all its element's atoms, and its marks are the means around their 10% and 90% points. Its count includes its share of the bonds, so a formally empty shell has one too.", "What a shell has below the lowest energy that is counted, as in the 2s bands of N, O and F, is left out, so its count can be short.", "Energies are from the valence-band top, and states are counted down to −12 eV. A shell may have gaps between its marks, so its centre is a mean and needn't be a level. Weight in a distant band can pull a mark far out, and the centre too.", "The U lowers the filled states of the shell that it acts on and raises the empty ones, so these figures depend on its size.", "The shares of the highest filled and the lowest empty state are means over any states that are degenerate with them. Those within 0.3 eV can differ, since a flatter band nearby can outweigh that state.", "The rest of the states lies in shells that aren't named, such as most elements' outer s, or in no orbital, as between the atoms. At the lowest empty state it is so large that the named shells are a poor description. Most metals' empty p shells aren't projected on, so their neighbours' counts and shares take in part of that weight.", "The empty d shell of Sr is projected on for the shares, and not for the counts.", "The d shell of Sr is wide enough to take in part of the neighbours' states, so its weight in the filled states can be too high.", "The remaining notes are on the crystal's structure and ground state.", "In our tests on oxides of divalent Mn or Ni, the gap in r²SCAN with a U was mostly too narrow, by up to 1.8 eV.", "r²SCAN+U can choose the wrong magnetic order, or give one to a crystal that really has none."], "caution": "The crystal's structure or ground state is in some doubt; see the notes after the results.", "structure": {"cell": {"a": 4.851, "c": 21.482}, "sites": [["Sr", "3a", 0, 0, 0], ["Mn", "3b", 0, 0, 0.5], ["S", "6c", 0, 0, 0.2498], ["O", "6c", 0, 0, 0.3188], ["O", "18f", 0.0045, 0.2923, 0.7716]], "relaxed_in": "r²SCAN+U (U = 1.7 eV on Mn)", "starting_structure": "a calculated one from the Alexandria database"}, "values": {"filled_shells": {"Mn 3d": {"electrons_per_atom": 5.1, "centre_eV": -1.92, "lower_mark_eV": -4.7, "upper_mark_eV": -0.2}, "S 3p": {"electrons_per_atom": 1.2, "centre_eV": -7.21, "lower_mark_eV": -7.7, "upper_mark_eV": -5.0}, "O 2p": {"electrons_per_atom": 4.9, "centre_eV": -3.94, "lower_mark_eV": -7.8, "upper_mark_eV": -1.5}}, "shares_within_0.3_eV_of_the_valence_band_top_percent": {"Mn 3d": 53, "O 2p": 43, "the rest": 4}, "shares_within_0.3_eV_of_the_conduction_band_bottom_percent": {"Mn 3d": 92, "O 2p": 2, "Sr 4d": 1, "S 3p": 1, "the rest": 5}, "shares_of_the_highest_filled_state_percent": {"Mn 3d": 49, "O 2p": 48, "the rest": 3}, "shares_of_the_lowest_empty_state_percent": {"O 2p": 4, "Sr 4d": 1, "the rest": 95}, "other_spins_edge_below_the_valence_band_top_eV": 1.33, "other_spins_edge_above_the_conduction_band_bottom_eV": 0.16, "top_and_bottom_have_opposite_spins": false}, "ground_state": {"method": "r²SCAN+U", "program": "our DFT code", "energy_above_hull_meV_per_atom": 23, "magnetic_order": "ferromagnetic", "kind_of_order_is_decided_in_this_method": false}, "notes_on_the_results": {"notes": ["The remaining notes are on the crystal's structure and ground state.", "The magnetic order is undecided, since the lowest states are too close to rank with confidence.", "The gap depends on the order: in r²SCAN+U and on the same k-points, another state, with opposed spins and no net moment, has a gap that is 0.19 eV wider."]}, "run_times": {"this_property": ["Our DFT code, r²SCAN+U single point with density of states, 2 runs (12 atoms, 6×6×6 k-mesh, 14×14×14 k-mesh for the density of states, spin-polarised): 40 to 42 s each on 16 vCPUs (AMD EPYC).", "Of these, the runs added for the analysis of the shells (methods run: r²SCAN+U) used 11 vCPU-minutes.", "Of these, the runs added for the analysis of the band edges (methods run: r²SCAN+U) used 11 vCPU-minutes.", "A calculation may also rest on runs that weren't added for it."]}}